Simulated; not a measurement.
{"formula": "Ca6HfO8", "space_group": "Fm-3m", "property": "Raman spectrum", "method": {"name": "harmonic modes at Γ, from force constants, Born charges and Raman tensors by perturbation theory in r²SCAN, with Placzek's formula for a powder's areas at 532 nm and 300 K, off resonance", "program": "The DFT code, with our own scripts for the modes, their symmetries and their areas", "known_error": "In our tests on 40 insulators, half of 110 measured Raman lines were met within 1.4%, and nine in ten within 7%; the line of largest area was the one that is measured strongest in 8 of 10 crystals (whose spectra we took from memory), and no efficiency was set against a measured one."}, "notes": ["Strongest means of largest area. Widths aren't calculated, and a narrow line may stand taller.", "Only a few kinds of bond are examined in naming a mode's motion, so it may also stretch others.", "The values leave out spin–orbit coupling.", "The remaining notes are on the crystal's structure and ground state.", "The gap in r²SCAN is typically 20 to 30% too narrow, by our tests."], "values": {"lines_allowed_by_symmetry": 4, "strongest_line_cm-1": 341, "strongest_line_percent_of_area": 52, "strongest_line_efficiency_1e-9_per_cm_per_sr": 17, "total_efficiency_1e-9_per_cm_per_sr": 32, "lines": [{"frequency_cm-1": 341, "symmetry": "T2g", "area_percent_of_strongest": 100, "kinetic_energy_and_motion": "O 100%"}, {"frequency_cm-1": 458, "symmetry": "Eg", "area_percent_of_strongest": 41, "kinetic_energy_and_motion": "O 100%; stretches Hf–O antisymmetrically"}, {"frequency_cm-1": 492, "symmetry": "T2g", "area_percent_of_strongest": 3, "kinetic_energy_and_motion": "O 100%; bends HfO₆ groups"}, {"frequency_cm-1": 617, "symmetry": "A1g", "area_percent_of_strongest": 48, "kinetic_energy_and_motion": "O 100%; stretches Hf–O symmetrically"}], "optical_modes_by_where_symmetry_allows_them": {"Raman": "A1g + Eg + 2T2g", "infrared": "6T1u", "neither Raman nor infrared": "A2u + Eu + T1g + 3T2u"}, "mean_electronic_permittivity": 3.39}, "structure": {"cell": {"a": 9.529}, "sites": [["Ca", "24d", 0, 0.25, 0.25], ["Hf", "4a", 0, 0, 0], ["O", "8c", 0.25, 0.25, 0.25], ["O", "24e", 0.2202, 0, 0]], "relaxed_in": "r²SCAN", "starting_structure": "a calculated one from the Materials Project"}, "ground_state": {"method": "r²SCAN", "program": "dft", "energy_above_hull_meV_per_atom": 12, "magnetic_order": "none"}, "notes_on_the_results": {"notes": ["For the three strongest lines, the sites with at least 15% of the kinetic energy are: O1 (70%) and O2 (30%) in the T2g line at 341 cm⁻¹; O2 (100%) in the A1g line at 617 cm⁻¹; O2 (100%) in the Eg line at 458 cm⁻¹. An element's sites are numbered in the structure's order.", "A separate calculation of its harmonic spectrum, by frozen waves, found no imaginary mode at its own wavevectors."]}, "run_times": {"this_property": ["r²SCAN DFPT Γ-point phonons, permittivity and Born charges with their ground state (15 atoms, 4×4×4 k-mesh, further k-points of its own for the field's response): 23 s on 16 vCPUs (AMD EPYC).", "r²SCAN DFPT Raman tensors and χ⁽²⁾ with their ground state (15 atoms, 3×3×3 k-mesh, further k-points of its own for the field's response): 36 s on 16 vCPUs (Intel Xeon).", "Together these used 16 vCPU-minutes."]}}